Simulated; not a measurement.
{"formula": "Sc5Zn4Al", "space_group": "P4/mmm", "property": "optical response and colour of a metal", "method": {"name": "r²SCAN", "program": "dft", "known_error": "In our tests on 21 metals, its reflectance near 633 nm missed the measured one by 4 percentage points in the median, but by 19 to 28 in copper, TiN and AuAl₂, and in an earlier test by 38 in VN."}, "notes": ["The spectrum is that of independent particles, without local fields or spin–orbit coupling. The free electrons' damping isn't calculated, but taken as 0.1 eV. The transitions between bands are smeared by 0.1 eV, and their lifetimes, which would smooth peaks and dips, are left out.", "A reflectance is a flat surface's at normal incidence, and the colour is that of its mirror reflection in daylight. They and ε are means over polarisations. The film is free-standing and has that mean ε, and the sunlight is AM1.5G. The sphere is far smaller than the wavelength, and a value for a range is a mean over photon energy.", "The lowest plasmon is taken as the first energy at which ε₁ rises through zero with an ε₂ under 2, or under 5 if that zero is sharp. The strongest peak of energy loss can lie far higher. Over 8 eV ε₁ often grazes zero, so the plasmon can be many eV wide, and another zero could have counted. Its energy hasn't been tested against measurement."], "values": {"unscreened_plasma_energy_of_free_electrons_eV": 3.91, "least_unscreened_plasma_energy_over_polarisations_eV": 3.42, "polarisation_of_plasmon_and_onset": "across c", "lowest_plasmon_eV": 13.61, "interband_onset_eV": null, "reflectance_percent": {"450 nm": 49, "550 nm": 52, "633 nm": 54, "650 nm": 54}, "permittivity_at_633_nm": {"ε1": 0.18, "ε2": 21}, "interband_ε2": {"0.5 eV": 11, "0.75 eV": 4.8, "1 eV": 8.4, "1.25 eV": 20, "1.5 eV": 26, "2 eV": 20, "3 eV": 12, "5 eV": 7.3}, "colour_CIELAB": {"L*": 77, "a*": 2, "b*": 3, "C*": 3}, "sunlight_absorbed_by_an_opaque_piece_percent": 47, "daylight_through_a_10_nm_film_percent": 26, "width_of_hyperbolic_range_eV": 0.0, "absorption_of_a_small_sphere_in_water_um2_per_um3": {"400 to 700 nm": 17, "700 to 1350 nm": 4.8}, "mean_interband_ε2_from_800_to_2500_nm": 13}, "structure": {"cell": {"a": 3.333, "c": 16.769}, "sites": [["Sc", "1a", 0, 0, 0], ["Sc", "2g", 0, 0, 0.1985], ["Sc", "2g", 0, 0, 0.3954], ["Zn", "2h", 0.5, 0.5, 0.0997], ["Zn", "2h", 0.5, 0.5, 0.2973], ["Al", "1d", 0.5, 0.5, 0.5]], "relaxed_in": "r²SCAN", "starting_structure": "a calculated one from the Alexandria database"}, "ground_state": {"method": "r²SCAN", "program": "dft", "energy_above_hull_meV_per_atom": 0, "magnetic_order": "none"}, "notes_on_the_results": {"notes": ["The free electrons' plasma energy is 3.91 eV (4.1 across c and 3.4 along c). The plasmon is given for light polarised across c, where the crystal conducts best. That polarisation's ε₁ first rises through zero at 0.87 eV, but with an ε₂ of 7.7 that is too damped to count as a plasmon. The lowest zero that is sharp, or has little loss, is the plasmon at 13.61 eV.", "Up to 8 eV, the mean ε₂ of the transitions between bands has local peaks of 26 at 1.5 eV and 13 at 6.0 eV. For light polarised across c, the ε₂ of the transitions between bands is already over 1 at 0.3 eV, the lowest energy that is looked at, so no onset is given. A clear window, in which it stays under 1 just above the plasmon, is looked for only where the plasmon lies under 5 eV.", "At 633 nm, by axis, ε is 0.70 + 21i across c and −0.86 + 20i along c.", "Between 0.5 and 5 eV, a small sphere of it in water absorbs with its most prominent peak at 4.56 eV, where its cross-section for each volume is 66 μm² per μm³ and ε is −1.2 + 6.0i for the polarisation that absorbs most. The sphere's plasmon needs ε₁ near −3.5 and a small ε₂.", "From 1.88 eV to 2.03 eV, ε₁ is negative for one polarisation and positive for another, and that is the widest of several such stretches. But to count as hyperbolic it has to be larger in size than ε₂ in both, and no such range is 0.05 eV wide. Within that stretch it comes nearest at 1.95 eV, where ε is 0.77 + 21i across c and −0.80 + 20i along c."]}, "run_times": {"this_property": ["r²SCAN single point with independent-particle optics (10 atoms, 324 k-points, 162-point k-mesh for the optics, 136 bands, k·p interpolation between the k-points): 67 s on 4 vCPUs (AMD EPYC)."]}}